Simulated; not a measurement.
{"formula": "YNiSb", "space_group": "F-43m", "property": "each d shell's own U and V, and the gap and moments with them", "method": {"name": "linear response for U and V in r²SCAN, starting from the crystal as relaxed in r²SCAN", "program": "dft", "settings": {"element": "Ni"}, "run_in": "r²SCAN+U+V", "as_run": ["The DFT code calculated U and V by linear response in r²SCAN, without spin and with no atom moved, and repeated that until they were self-consistent."], "by_quantity": ["band gap: r²SCAN with its own U and V"], "in_general": "U, the repulsion within a d shell, and V, that with the ligands' p shells, come from their occupations' response to shifted levels, self-consistently in r²SCAN, on the ground state's structure and magnetic order. A U belongs to its functional and orbitals, here the 2+ ions'. Gaps missed measured ones by 0.4 eV on average in chlorides, bromides and chalcogenides, and 1 in oxides. MnF₂'s is over 3 eV too narrow. The DFT code calculates the states, their responses and each U and V. Our own scripts take means, gaps and orbitals' shares from its outputs, and the middle of any V that it gives only as a range.", "caveats": ["U and V are calculated, but the orbitals on which they act were chosen here partly for giving gaps nearer to some measured ones, perhaps including this crystal's."]}, "notes": ["The DFT code calculated U and V by linear response in r²SCAN, without spin and with no atom moved, and repeated that until they were self-consistent.", "The d shell is full on Ni, which gets no U, since a full shell barely responds."], "values": {"mean_U_by_linear_response_in_r²SCAN_in_eV": null, "mean_V_to_the_ligands_by_linear_response_in_r²SCAN_in_eV": null, "band_gap_by_r²SCAN+U+V_in_eV": 0.29, "band_gap_by_r²SCAN+U_with_its_own_U_and_no_V_in_eV": 0.26, "largest_moment_of_an_atom_by_r²SCAN+U+V_in_μB": 0}, "structure": {"cell": {"a": 6.33}, "sites": [["Y", "4a", 0, 0, 0], ["Ni", "4c", 0.25, 0.25, 0.25], ["Sb", "4b", 0.5, 0.5, 0.5]], "relaxed_in": "r²SCAN", "starting_structure": "a measured one from the Crystallography Open Database"}, "notes_on_the_results": {"notes": ["U: Y 2.29 eV. V: Y–Sb 0.22 eV at 3.17 Å.", "Occupations of the natural d orbitals, out of 1: Y, 1.74 electrons, 0.17 × 5 of each spin.", "Band gap: U and V give 0.29 eV, the same U alone gives 0.26 eV, and plain r²SCAN gives 0.36 eV.", "Within 0.3 eV of the k-mesh's band edges, the valence band is 56% Y d, 22% Sb p and 9% Ni d, and the conduction band 41% Ni d, 34% Y d and 12% Sb p. Here d is counted on the 2+ ions' orbitals."]}, "run_times": {"this_calculation": ["r²SCAN+U+V self-consistent Hubbard parameters by DFPT with ground states and bands (3 atoms, 3×3×3 k-mesh, 2×2×2 q-mesh): 33 s on 4 vCPUs (AMD EPYC)."]}}